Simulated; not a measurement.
{"molecule": "AsMe2(OSiMe3)", "what": "The cross section and rate for the ionisation of dimethyl(trimethylsiloxy)arsine by electrons, with its polarisability, in the gas", "formula": "C5H15AsOSi", "ligands": {"Me": "methyl", "OSiMe3": "trimethylsiloxo"}, "about": "Each species is calculated as one molecule in vacuum, in its lowest form found. Molecules are chosen to fill series, and some have never been made.", "series": ["The ions of MMe2(OSiMe3), in the gas", "The ions of As(OSiMe3)X2, in the gas", "The ions of AsMe2X, in the gas"], "method": {"structure": "The lowest form found of the neutral, a singlet, from starts that the learned potential OrbMol-v2 proposed. It was relaxed in ωB97X-D3(BJ), in PySCF.", "cross_section": "The binary-encounter-Bethe (BEB) model of Kim and Rudd (Phys. Rev. A 50, 3954), a formula with no fitted constant, on the binding and kinetic energies of Hartree–Fock orbitals from PySCF 2.15.1. Those are in def2-TZVP. The level with the largest share (95%) of the orbital that ωB97X-D3(BJ)'s ion lacks is moved to ωB97M-V's vertical ionisation energy, as is any that lies above that, and the others keep Hartree–Fock's energies, which are often too deep. The rates depend strongly on those levels, so they're rougher than the peak. It's the total over all the ions that a collision gives, but leaves out excitation followed by autoionisation. Orbitals of like energies are listed together. Atoms beyond Ne have that basis uncontracted, and SBKJC core potentials, after Huo and Kim (Chem. Phys. Lett. 319, 576). Ionisation from those cores is left out.", "on_G₀W₀'s_levels": "The same sum, on ωB97X-D3(BJ)'s orbitals in that basis, with their binding energies from PySCF's G₀W₀ (density-fitted, by analytic continuation), and with no level moved. Each estimates a band of the photoelectron spectrum, without spin–orbit coupling, though beyond about 20 eV a real band often breaks up into satellites. Levels that DFT puts deeper than 40 eV only keep DFT's energies, and are marked so. A level's make-up is Löwdin's, in the free atoms' orbitals.", "dipole_and_polarisability": "ωB97M-V without its VV10 term, in PySCF, with all electrons in x2c-TZVPPall and diffuse functions. The polarisability is the electronic part alone, from the dipole in small static fields."}, "checks_against_measurements": ["On 13 measured peak cross sections of main-group molecules (etchants, CO2 and halides of Si, Ga, Ge and Sn), BEB on Hartree–Fock's levels is off by a mean of 1.54 Å² (20.6%), and it misses the limits that were set beforehand (20% in values, 50% in their differences, and 85% of those with the right sign). Its mean signed error is -9.8%, and its largest is 3.71 Å². Its differences between related molecules are 38% off, and 10 of the 11 that are clearly not zero have the right sign. On those 13, BEB on G₀W₀'s levels is off by 22.7%, and misses the limits too. On 7 more (alcohols, oxides of nitrogen and C2H2), which are too few to judge, the two are off by 12.5% and 20.6%, or 16.1% and 19.5% with a rough value for SiMe4.", "The rates, and the cross sections away from the peak, aren't checked.", "On 240 measured photoelectron bands up to 20 eV, of 50 small closed-shell molecules with no metal (matched in order), G₀W₀ is off by a mean of 0.24 eV (1.6%) and at most 1.0 eV, which passes the limit of 3% that was set beforehand. On 58 measured first bands of closed shells, many with heavy atoms, G₀W₀ is off by a mean of 0.15 eV (1.3%) and at most 0.5 eV, which passes the limit of 3% that was set beforehand. Radicals' aren't checked.", "On 16 measured polarisabilities (of hydrides, halides, three metallocenes and OsO4), ωB97M-V is off by a mean of 0.31 Å³ (3.6%), which passes the limit of 6% that was set beforehand, as do its trends. It had no case like this one, so this counts as unchecked."], "vertical_ionisation_energy_eV": {"ωB97M-V": 8.64, "PBE0-D3(BJ)": 8.45, "r²SCAN-D4": 8.32, "B2GP-PLYP-D3(BJ)": 8.61, "CCSD(T)": 8.73}, "Hartree–Fock_orbitals_[binding_eV,kinetic_eV,electrons]": [[9.2, 24.9, 2, "moved to the ionisation energy"], [11.0, 38.4, 2], [11.4, 30.8, 2], [11.8, 28.3, 2], [13.8, 38.6, 6], [14.2, 26.6, 2], [14.8, 27.3, 6], [15.2, 25.1, 6], [15.6, 30.9, 2], [15.8, 25.0, 4], [17.4, 31.1, 2], [20.5, 29.0, 2], [25.0, 33.1, 6], [26.0, 30.0, 2], [26.8, 28.3, 2], [35.3, 68.5, 2], [304.9, 435.9, 10], [558.6, 794.4, 2]], "BEB_cross_section_Å²": {"10 eV": 0.299, "12 eV": 0.892, "15 eV": 2.56, "20 eV": 7.73, "30 eV": 15.2, "50 eV": 21.2, "70 eV": 22.4, "100 eV": 21.7, "200 eV": 17.1, "500 eV": 9.91, "1000 eV": 5.98}, "its_peak": {"eV": 73, "Å²": 22.4}, "BEB_rate_coefficient_for_Maxwellian_electrons_m³_per_s": {"kT = 2 eV": {"value": 5.4e-16, "with_the_methods'_highest_and_lowest_ionisation_energies": [5.2e-16, 6.2e-16]}, "kT = 3 eV": {"value": 4.2e-15, "with_the_methods'_highest_and_lowest_ionisation_energies": [4.1e-15, 4.5e-15]}, "kT = 5 eV": {"value": 2.8e-14, "with_the_methods'_highest_and_lowest_ionisation_energies": [2.8e-14, 2.9e-14]}, "kT = 10 eV": {"value": 1.5e-13, "with_the_methods'_highest_and_lowest_ionisation_energies": [1.5e-13, 1.5e-13]}}, "on_G₀W₀'s_levels": {"G₀W₀_levels_[binding_eV,kinetic_eV,electrons,make-up]": [[8.8, 28.6, 2, "47% As 4p"], [10.0, 43.9, 2, "48% C 2p, 36% O 2p"], [10.7, 31.5, 2, "64% C 2p"], [11.1, 30.1, 2, "62% C 2p"], [12.4, 43.7, 2, "45% O 2p, 29% C 2p"], [12.5, 38.0, 2, "35% O 2p, 34% C 2p"], [12.8, 38.2, 2, "37% C 2p, 31% O 2p"], [13.5, 27.3, 2, "58% C 2p, 40% H 1s"], [13.9, 27.3, 6, "57% C 2p, 36% H 1s"], [14.3, 25.3, 6, "58% C 2p, 33% H 1s"], [14.4, 27.8, 2, "49% C 2p, 26% H 1s"], [14.7, 24.9, 4, "55% C 2p, 27% H 1s"], [15.8, 29.4, 2, "37% C 2p, 21% O 2p"], [18.4, 29.2, 2, "28% As 4s, 23% O 2p"], [22.1, 33.9, 6, "51% C 2s, 37% H 1s"], [22.8, 30.8, 2, "49% C 2s, 33% H 1s"], [23.3, 28.4, 2, "43% C 2s, 27% H 1s"], [29.6, 67.4, 2, "71% O 2s"], [279.0, 435.5, 10, "99% C 1s", "DFT's"], [522.2, 793.8, 2, "100% O 1s", "DFT's"]], "BEB_cross_section_Å²": {"10 eV": 0.22, "12 eV": 1.07, "15 eV": 3.55, "20 eV": 9.57, "30 eV": 17.9, "50 eV": 24.2, "70 eV": 25.3, "100 eV": 24.3, "200 eV": 18.9, "500 eV": 10.9, "1000 eV": 6.55}, "its_peak": {"eV": 70, "Å²": 25.3}, "BEB_rate_coefficient_for_Maxwellian_electrons_m³_per_s": {"kT = 2 eV": 6.4e-16, "kT = 3 eV": 5.2e-15, "kT = 5 eV": 3.4e-14, "kT = 10 eV": 1.8e-13}, "agreement": "Its first level, at 8.85 eV, is 2% above ωB97M-V's vertical ionisation energy. Its peak is 13% above that on Hartree–Fock's levels, and its rate at kT = 3 eV is 23% above theirs."}, "in_ωB97M-V": {"dipole_moment_D": 0.74, "mean_polarisability_Å³": 18.4}, "atoms_in_ωB97X-D3(BJ)_Å": "As 0.000 0.000 0.000; C 1.776 -0.786 0.127; H 1.888 -1.579 -0.626; H 2.535 -0.006 -0.037; H 1.917 -1.211 1.131; C 0.038 0.359 -1.914; H 0.758 1.166 -2.124; H -0.960 0.680 -2.246; H 0.331 -0.551 -2.458; C -2.848 -3.559 0.233; Si -2.302 -1.842 0.710; C -3.585 -0.578 0.205; C -2.009 -1.729 2.553; O -0.887 -1.556 -0.103; H -3.010 -3.631 -0.854; H -3.789 -3.830 0.738; H -2.085 -4.304 0.512; H -3.255 0.443 0.460; H -4.543 -0.758 0.720; H -3.772 -0.615 -0.880; H -2.936 -1.934 3.115; H -1.660 -0.723 2.835; H -1.248 -2.457 2.877", "run_times": ["ωB97X-D3(BJ) relaxations of a neutral species, with its vibrations, and its single points in four functionals and with spin–orbit coupling, and its ions at that structure, its Hartree–Fock orbitals and its dipole in small fields, in PySCF (23 atoms): 1,363 s on 8 vCPUs (Intel Xeon).", "ωB97X-D3(BJ) single points of a neutral and its cation, with the neutral's Hartree–Fock orbitals and G0W0 levels, in PySCF (23 atoms): 396 s on 8 vCPUs (AMD EPYC)."]}